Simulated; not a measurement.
{"series": "Ions by the loss of I from CF₄₋ₙIₙ, in the gas", "what_changes": "the number of F ligands that I replaces, n", "about": "These values are gathered from the members' own records, and the series may have further members that aren't given here. A pair of members is compared in the methods that have both. The methods disagree on it if two put it in opposite orders, each by more than any stated margin, and it's otherwise too close to tell if one is within that margin. Signs are counted likewise. A percentage is null where the mean size is within the margin. Agreement between methods doesn't show that they're right.", "quantities": [{"quantity": "the threshold at 0 K of dissociative attachment, with the electron on what is lost, in eV", "methods_and_checks": ["A threshold is the least energy that an electron has to bring for the parts at rest, with no barrier or resonance calculated, and a negative one means that the step gives out energy. Single points in PySCF, in a triple-zeta basis with diffuse functions (quadruple zeta for CCSD(T)), on ωB97X-D3(BJ) structures, with a shared spin–orbit shift and, unless the value is vertical, zero-point energy. A member may never have been made. Each ion has the lowest form that any start reached. Other isomers weren't searched for, and may lie lower. Thresholds of attachment aren't checked against measurements."], "members": [{"member": "e⁻ + CF3I → CF3 + I⁻", "ωB97M-V": -0.66, "PBE0-D3(BJ)": -0.75, "r²SCAN-D4": -0.82, "B2GP-PLYP-D3(BJ)": -0.75, "CCSD(T)": -0.7}, {"member": "e⁻ + CF2I2 → CF2I + I⁻", "ωB97M-V": -0.96, "PBE0-D3(BJ)": -1.02, "r²SCAN-D4": -1.13, "B2GP-PLYP-D3(BJ)": -0.95, "CCSD(T)": -0.96}, {"member": "e⁻ + CFI3 → CFI2 + I⁻", "ωB97M-V": -1.15, "PBE0-D3(BJ)": -1.23, "r²SCAN-D4": -1.39, "B2GP-PLYP-D3(BJ)": -1.08, "CCSD(T)": -1.15}, {"member": "e⁻ + CI4 → CI3 + I⁻", "ωB97M-V": -1.38, "PBE0-D3(BJ)": -1.47, "r²SCAN-D4": -1.68, "B2GP-PLYP-D3(BJ)": -1.25, "CCSD(T)": -1.39}], "agreement": {"margin": 0.05, "all methods": {"on_each_member's_sign": {"agree": 4, "disagree": 0}, "on_each_pair's_order": {"agree": 6, "disagree": 0}}, "PBE0-D3(BJ) against ωB97M-V": {"on_each_member's_sign": {"agree": 4, "disagree": 0}, "on_each_pair's_order": {"agree": 6, "disagree": 0}, "mean_difference": -0.08, "mean_absolute_difference_as_percent_of_the_mean_size": 7.7, "mean_absolute_difference_in_changes_between_members_as_percent_of_their_mean_size": 4.3}, "r²SCAN-D4 against ωB97M-V": {"on_each_member's_sign": {"agree": 4, "disagree": 0}, "on_each_pair's_order": {"agree": 6, "disagree": 0}, "mean_difference": -0.217, "mean_absolute_difference_as_percent_of_the_mean_size": 21.0, "mean_absolute_difference_in_changes_between_members_as_percent_of_their_mean_size": 20.9}, "B2GP-PLYP-D3(BJ) against ωB97M-V": {"on_each_member's_sign": {"agree": 4, "disagree": 0}, "on_each_pair's_order": {"agree": 6, "disagree": 0}, "mean_difference": 0.03, "mean_absolute_difference_as_percent_of_the_mean_size": 7.2, "mean_absolute_difference_in_changes_between_members_as_percent_of_their_mean_size": 30.6}, "CCSD(T) against ωB97M-V": {"on_each_member's_sign": {"agree": 4, "disagree": 0}, "on_each_pair's_order": {"agree": 6, "disagree": 0}, "mean_difference": -0.0125, "mean_absolute_difference_as_percent_of_the_mean_size": 1.2, "mean_absolute_difference_in_changes_between_members_as_percent_of_their_mean_size": 5.5}}}, {"quantity": "the threshold at 0 K of dissociative ionisation, in eV", "methods_and_checks": ["A threshold is the least energy that an electron has to bring for the parts at rest, with no barrier or resonance calculated, and a negative one means that the step gives out energy. Single points in PySCF, in a triple-zeta basis with diffuse functions (quadruple zeta for CCSD(T)), on ωB97X-D3(BJ) structures, with a shared spin–orbit shift and, unless the value is vertical, zero-point energy. A member may never have been made. Each ion has the lowest form that any start reached. Other isomers weren't searched for, and may lie lower. The check that follows covers only the members that are marked as within it. On 16 measured thresholds of dissociative ionisation (of halomethanes, three hydrides and three carbonyls), ωB97M-V is off by a mean of 0.25 eV (2.1%), which passes the limit of 3% that was set beforehand, as do its trends."], "members": [{"member": "e⁻ + CF3I → CF3⁺ + I + 2 e⁻", "note": "It's within the check.", "ωB97M-V": 11.18, "PBE0-D3(BJ)": 11.3, "r²SCAN-D4": 11.3, "B2GP-PLYP-D3(BJ)": 11.24, "CCSD(T)": 11.28}, {"member": "e⁻ + CF2I2 → CF2I⁺ + I + 2 e⁻", "note": "It's within the check.", "ωB97M-V": 9.99, "PBE0-D3(BJ)": 10.09, "r²SCAN-D4": 10.04, "B2GP-PLYP-D3(BJ)": 10.04, "CCSD(T)": 10.05}, {"member": "e⁻ + CFI3 → CFI2⁺ + I + 2 e⁻", "note": "It's within the check.", "ωB97M-V": 9.43, "PBE0-D3(BJ)": 9.44, "r²SCAN-D4": 9.31, "B2GP-PLYP-D3(BJ)": 9.43, "CCSD(T)": 9.43}, {"member": "e⁻ + CI4 → CI3⁺ + I + 2 e⁻", "note": "It's within the check.", "ωB97M-V": 9.07, "PBE0-D3(BJ)": 8.99, "r²SCAN-D4": 8.76, "B2GP-PLYP-D3(BJ)": 9.01, "CCSD(T)": 9.01}], "agreement": {"margin": 0.05, "all methods": {"on_each_member's_sign": {"agree": 4, "disagree": 0}, "on_each_pair's_order": {"agree": 6, "disagree": 0}}, "PBE0-D3(BJ) against ωB97M-V": {"on_each_member's_sign": {"agree": 4, "disagree": 0}, "on_each_pair's_order": {"agree": 6, "disagree": 0}, "mean_difference": 0.0375, "mean_absolute_difference_as_percent_of_the_mean_size": 0.8, "mean_absolute_difference_in_changes_between_members_as_percent_of_their_mean_size": 10.0}, "r²SCAN-D4 against ωB97M-V": {"on_each_member's_sign": {"agree": 4, "disagree": 0}, "on_each_pair's_order": {"agree": 6, "disagree": 0}, "mean_difference": -0.065, "mean_absolute_difference_as_percent_of_the_mean_size": 1.5, "mean_absolute_difference_in_changes_between_members_as_percent_of_their_mean_size": 21.2}, "B2GP-PLYP-D3(BJ) against ωB97M-V": {"on_each_member's_sign": {"agree": 4, "disagree": 0}, "on_each_pair's_order": {"agree": 6, "disagree": 0}, "mean_difference": 0.0125, "mean_absolute_difference_as_percent_of_the_mean_size": 0.4, "mean_absolute_difference_in_changes_between_members_as_percent_of_their_mean_size": 6.0}, "CCSD(T) against ωB97M-V": {"on_each_member's_sign": {"agree": 4, "disagree": 0}, "on_each_pair's_order": {"agree": 6, "disagree": 0}, "mean_difference": 0.025, "mean_absolute_difference_as_percent_of_the_mean_size": 0.6, "mean_absolute_difference_in_changes_between_members_as_percent_of_their_mean_size": 7.8}}}, {"quantity": "the threshold at 0 K of dissociative attachment, with the electron on what remains, in eV", "methods_and_checks": ["A threshold is the least energy that an electron has to bring for the parts at rest, with no barrier or resonance calculated, and a negative one means that the step gives out energy. Single points in PySCF, in a triple-zeta basis with diffuse functions (quadruple zeta for CCSD(T)), on ωB97X-D3(BJ) structures, with a shared spin–orbit shift and, unless the value is vertical, zero-point energy. A member may never have been made. Each ion has the lowest form that any start reached. Other isomers weren't searched for, and may lie lower. Thresholds of attachment aren't checked against measurements."], "members": [{"member": "e⁻ + CF3I → CF3⁻ + I", "ωB97M-V": 0.43, "PBE0-D3(BJ)": 0.72, "r²SCAN-D4": 0.68, "B2GP-PLYP-D3(BJ)": 0.51, "CCSD(T)": 0.48}, {"member": "e⁻ + CF2I2 → CF2I⁻ + I", "ωB97M-V": -0.58, "PBE0-D3(BJ)": -0.31, "r²SCAN-D4": -0.43, "B2GP-PLYP-D3(BJ)": -0.41, "CCSD(T)": -0.51}, {"member": "e⁻ + CFI3 → CFI2⁻ + I", "ωB97M-V": -0.7, "PBE0-D3(BJ)": -0.62, "r²SCAN-D4": -0.85, "B2GP-PLYP-D3(BJ)": -0.58, "CCSD(T)": -0.72}, {"member": "e⁻ + CI4 → CI3⁻ + I", "ωB97M-V": -0.83, "PBE0-D3(BJ)": -0.82, "r²SCAN-D4": -1.08, "B2GP-PLYP-D3(BJ)": -0.71, "CCSD(T)": -0.92}], "agreement": {"margin": 0.05, "all methods": {"on_each_member's_sign": {"agree": 4, "disagree": 0}, "on_each_pair's_order": {"agree": 6, "disagree": 0}}, "PBE0-D3(BJ) against ωB97M-V": {"on_each_member's_sign": {"agree": 4, "disagree": 0}, "on_each_pair's_order": {"agree": 6, "disagree": 0}, "mean_difference": 0.162, "mean_absolute_difference_as_percent_of_the_mean_size": 25.6, "mean_absolute_difference_in_changes_between_members_as_percent_of_their_mean_size": 26.4}, "r²SCAN-D4 against ωB97M-V": {"on_each_member's_sign": {"agree": 4, "disagree": 0}, "on_each_pair's_order": {"agree": 6, "disagree": 0}, "mean_difference": 0.0, "mean_absolute_difference_as_percent_of_the_mean_size": 31.5, "mean_absolute_difference_in_changes_between_members_as_percent_of_their_mean_size": 46.2}, "B2GP-PLYP-D3(BJ) against ωB97M-V": {"on_each_member's_sign": {"agree": 4, "disagree": 0}, "on_each_pair's_order": {"agree": 6, "disagree": 0}, "mean_difference": 0.122, "mean_absolute_difference_as_percent_of_the_mean_size": 19.3, "mean_absolute_difference_in_changes_between_members_as_percent_of_their_mean_size": 6.9}, "CCSD(T) against ωB97M-V": {"on_each_member's_sign": {"agree": 4, "disagree": 0}, "on_each_pair's_order": {"agree": 6, "disagree": 0}, "mean_difference": 0.0025, "mean_absolute_difference_as_percent_of_the_mean_size": 9.1, "mean_absolute_difference_in_changes_between_members_as_percent_of_their_mean_size": 14.1}}}]}